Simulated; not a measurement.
{"formula": "Tl2Zn(H2P2O7)2·2H2O", "space_group": "P-1", "property": "infrared spectrum", "method": {"name": "r²SCAN, from the harmonic vibrations at Γ and the Born charges", "program": "dft", "known_error": "In our tests of r²SCAN on 200 measured infrared and Raman lines of 41 crystals, half of the frequencies were within 1.6% and nine in ten within 7%, soft ones worst, but no intensity was compared with a measurement."}, "notes": ["By symmetry, the optical modes are 45Ag, seen in Raman spectra alone; and 45Au, seen in infrared spectra alone.", "Only a few kinds of bond are examined in naming a mode's motion, so it may also stretch others.", "The lines are at their harmonic, transverse frequencies. Stability away from Γ wasn't calculated. Intensities are areas, averaged over directions and for a mole of the formula as it's written. A relative one has the largest as 100, and is null where symmetry forbids the line. Only the main shares of the kinetic energy are given.", "The values leave out spin–orbit coupling.", "The remaining notes are on the crystal's structure and ground state.", "The gap in r²SCAN is typically 20 to 30% too narrow, by our tests.", "With spin–orbit coupling a gap in r²SCAN is usually too narrow, so it needn't be nearer the real one than the gap without."], "caution": "Some of these results are doubtful; see the notes after them.", "values": {"infrared_active_lines": 45, "strongest_line_cm-1": 2617, "its_intensity_km_per_mol": 8638, "total_intensity_km_per_mol": 37256, "highest_polar_longitudinal_frequency_cm-1": 3451, "lines": [{"frequency_cm-1": 30, "symmetry": "Ag", "relative_intensity": null, "raman_active": true, "kinetic_energy": "Tl 98%"}, {"frequency_cm-1": 37, "symmetry": "Ag", "relative_intensity": null, "raman_active": true, "kinetic_energy": "Tl 97%"}, {"frequency_cm-1": 38, "symmetry": "Au", "relative_intensity": 0, "raman_active": false, "kinetic_energy": "Tl 52%, O 27%"}, {"frequency_cm-1": 46, "symmetry": "Ag", "relative_intensity": null, "raman_active": true, "kinetic_energy": "Tl 98%"}, {"frequency_cm-1": 49, "symmetry": "Au", "relative_intensity": 0, "raman_active": false, "kinetic_energy": "Tl 45%, O 32%"}, {"frequency_cm-1": 55, "symmetry": "Ag", "relative_intensity": null, "raman_active": true, "kinetic_energy": "O 67%, P 30%", "motion": "shifts H₂P₂O₇ groups"}, {"frequency_cm-1": 56, "symmetry": "Au", "relative_intensity": 1, "raman_active": false, "kinetic_energy": "Tl 47%, O 35%, P 15%"}, {"frequency_cm-1": 75, "symmetry": "Au", "relative_intensity": 0, "raman_active": false, "kinetic_energy": "O 67%, Zn 21%"}, {"frequency_cm-1": 82, "symmetry": "Ag", "relative_intensity": null, "raman_active": true, "kinetic_energy": "O 77%, P 18%"}, {"frequency_cm-1": 85, "symmetry": "Au", "relative_intensity": 0, "raman_active": false, "kinetic_energy": "O 92%", "motion": "bends H₂P₂O₇ groups"}, {"frequency_cm-1": 93, "symmetry": "Ag", "relative_intensity": null, "raman_active": true, "kinetic_energy": "O 90%", "motion": "bends H₂P₂O₇ groups"}, {"frequency_cm-1": 107, "symmetry": "Ag", "relative_intensity": null, "raman_active": true, "kinetic_energy": "O 74%, P 25%"}, {"frequency_cm-1": 117, "symmetry": "Ag", "relative_intensity": null, "raman_active": true, "kinetic_energy": "O 73%, P 24%"}, {"frequency_cm-1": 126, "symmetry": "Au", "relative_intensity": 0, "raman_active": false, "kinetic_energy": "O 47%, Zn 37%"}, {"frequency_cm-1": 138, "symmetry": "Ag", "relative_intensity": null, "raman_active": true, "kinetic_energy": "O 83%"}, {"frequency_cm-1": 143, "symmetry": "Au", "relative_intensity": 0, "raman_active": false, "kinetic_energy": "O 65%, P 17%, Zn 17%"}, {"frequency_cm-1": 150, "symmetry": "Au", "relative_intensity": 1, "raman_active": false, "kinetic_energy": "O 48%, Zn 45%"}, {"frequency_cm-1": 154, "symmetry": "Ag", "relative_intensity": null, "raman_active": true, "kinetic_energy": "O 86%"}, {"frequency_cm-1": 161, "symmetry": "Au", "relative_intensity": 1, "raman_active": false, "kinetic_energy": "O 67%, Zn 24%"}, {"frequency_cm-1": 174, "symmetry": "Ag", "relative_intensity": null, "raman_active": true, "kinetic_energy": "O 90%"}, {"frequency_cm-1": 177, "symmetry": "Au", "relative_intensity": 1, "raman_active": false, "kinetic_energy": "O 76%, Zn 17%", "motion": "shifts H₂O groups"}, {"frequency_cm-1": 196, "symmetry": "Ag", "relative_intensity": null, "raman_active": true, "kinetic_energy": "O 79%, P 18%"}, {"frequency_cm-1": 201, "symmetry": "Au", "relative_intensity": 2, "raman_active": false, "kinetic_energy": "O 60%, Zn 35%"}, {"frequency_cm-1": 211, "symmetry": "Au", "relative_intensity": 0, "raman_active": false, "kinetic_energy": "O 73%, Zn 17%"}, {"frequency_cm-1": 228, "symmetry": "Ag", "relative_intensity": null, "raman_active": true, "kinetic_energy": "O 88%", "motion": "bends H₂P₂O₇ groups"}, {"frequency_cm-1": 236, "symmetry": "Au", "relative_intensity": 0, "raman_active": false, "kinetic_energy": "O 68%, Zn 16%"}, {"frequency_cm-1": 246, "symmetry": "Ag", "relative_intensity": null, "raman_active": true, "kinetic_energy": "O 88%", "motion": "shifts H₂O groups"}, {"frequency_cm-1": 267, "symmetry": "Au", "relative_intensity": 1, "raman_active": false, "kinetic_energy": "O 84%"}, {"frequency_cm-1": 295, "symmetry": "Ag", "relative_intensity": null, "raman_active": true, "kinetic_energy": "O 95%", "motion": "bends H₂P₂O₇ groups"}, {"frequency_cm-1": 306, "symmetry": "Au", "relative_intensity": 0, "raman_active": false, "kinetic_energy": "O 88%", "motion": "bends H₂P₂O₇ groups"}, {"frequency_cm-1": 306, "symmetry": "Ag", "relative_intensity": null, "raman_active": true, "kinetic_energy": "O 92%", "motion": "bends H₂P₂O₇ groups"}, {"frequency_cm-1": 326, "symmetry": "Au", "relative_intensity": 4, "raman_active": false, "kinetic_energy": "O 81%, P 16%", "motion": "bends H₂P₂O₇ groups"}, {"frequency_cm-1": 342, "symmetry": "Ag", "relative_intensity": null, "raman_active": true, "kinetic_energy": "O 90%"}, {"frequency_cm-1": 348, "symmetry": "Au", "relative_intensity": 0, "raman_active": false, "kinetic_energy": "O 77%", "motion": "shifts H₂O groups"}, {"frequency_cm-1": 373, "symmetry": "Au", "relative_intensity": 3, "raman_active": false, "kinetic_energy": "O 86%", "motion": "bends H₂P₂O₇ groups"}, {"frequency_cm-1": 379, "symmetry": "Ag", "relative_intensity": null, "raman_active": true, "kinetic_energy": "O 82%", "motion": "bends H₂P₂O₇ groups"}, {"frequency_cm-1": 406, "symmetry": "Au", "relative_intensity": 1, "raman_active": false, "kinetic_energy": "O 90%", "motion": "bends H₂P₂O₇ groups"}, {"frequency_cm-1": 407, "symmetry": "Ag", "relative_intensity": null, "raman_active": true, "kinetic_energy": "O 91%", "motion": "bends H₂P₂O₇ groups"}, {"frequency_cm-1": 450, "symmetry": "Ag", "relative_intensity": null, "raman_active": true, "kinetic_energy": "O 70%, P 27%", "motion": "bends H₂P₂O₇ groups"}, {"frequency_cm-1": 452, "symmetry": "Au", "relative_intensity": 2, "raman_active": false, "kinetic_energy": "O 84%", "motion": "bends H₂P₂O₇ groups"}, {"frequency_cm-1": 466, "symmetry": "Ag", "relative_intensity": null, "raman_active": true, "kinetic_energy": "O 83%, P 15%", "motion": "bends H₂P₂O₇ groups"}, {"frequency_cm-1": 471, "symmetry": "Au", "relative_intensity": 8, "raman_active": false, "kinetic_energy": "O 70%, P 25%", "motion": "bends H₂P₂O₇ groups"}, {"frequency_cm-1": 503, "symmetry": "Au", "relative_intensity": 3, "raman_active": false, "kinetic_energy": "O 76%, P 22%", "motion": "bends H₂P₂O₇ groups"}, {"frequency_cm-1": 503, "symmetry": "Ag", "relative_intensity": null, "raman_active": true, "kinetic_energy": "O 80%, P 16%", "motion": "bends H₂P₂O₇ groups"}, {"frequency_cm-1": 522, "symmetry": "Au", "relative_intensity": 6, "raman_active": false, "kinetic_energy": "O 71%, P 27%", "motion": "bends H₂P₂O₇ groups"}, {"frequency_cm-1": 529, "symmetry": "Ag", "relative_intensity": null, "raman_active": true, "kinetic_energy": "O 67%, P 31%", "motion": "bends H₂P₂O₇ groups"}, {"frequency_cm-1": 546, "symmetry": "Ag", "relative_intensity": null, "raman_active": true, "kinetic_energy": "O 76%, P 21%", "motion": "bends H₂P₂O₇ groups"}, {"frequency_cm-1": 560, "symmetry": "Au", "relative_intensity": 2, "raman_active": false, "kinetic_energy": "O 73%, P 23%", "motion": "bends H₂P₂O₇ groups"}, {"frequency_cm-1": 578, "symmetry": "Au", "relative_intensity": 0, "raman_active": false, "kinetic_energy": "O 77%, P 21%", "motion": "bends H₂P₂O₇ groups"}, {"frequency_cm-1": 579, "symmetry": "Ag", "relative_intensity": null, "raman_active": true, "kinetic_energy": "O 75%, P 23%", "motion": "bends H₂P₂O₇ groups"}, {"frequency_cm-1": 661, "symmetry": "Au", "relative_intensity": 3, "raman_active": false, "kinetic_energy": "H 92%", "motion": "turns H₂O groups"}, {"frequency_cm-1": 661, "symmetry": "Ag", "relative_intensity": null, "raman_active": true, "kinetic_energy": "H 92%", "motion": "turns H₂O groups"}, {"frequency_cm-1": 723, "symmetry": "Ag", "relative_intensity": null, "raman_active": true, "kinetic_energy": "O 43%, P 35%, H 21%", "motion": "stretches P–O"}, {"frequency_cm-1": 724, "symmetry": "Au", "relative_intensity": 4, "raman_active": false, "kinetic_energy": "O 48%, P 40%", "motion": "stretches P–O"}, {"frequency_cm-1": 774, "symmetry": "Au", "relative_intensity": 6, "raman_active": false, "kinetic_energy": "H 86%", "motion": "turns H₂O groups"}, {"frequency_cm-1": 782, "symmetry": "Ag", "relative_intensity": null, "raman_active": true, "kinetic_energy": "H 76%, O 18%", "motion": "turns H₂O groups"}, {"frequency_cm-1": 816, "symmetry": "Ag", "relative_intensity": null, "raman_active": true, "kinetic_energy": "H 94%", "motion": "turns H₂O groups"}, {"frequency_cm-1": 822, "symmetry": "Au", "relative_intensity": 1, "raman_active": false, "kinetic_energy": "H 92%", "motion": "turns H₂O groups"}, {"frequency_cm-1": 896, "symmetry": "Ag", "relative_intensity": null, "raman_active": true, "kinetic_energy": "O 66%, P 20%", "motion": "stretches P–O antisymmetrically"}, {"frequency_cm-1": 897, "symmetry": "Au", "relative_intensity": 2, "raman_active": false, "kinetic_energy": "H 95%", "motion": "bends H₂P₂O₇ groups"}, {"frequency_cm-1": 914, "symmetry": "Au", "relative_intensity": 25, "raman_active": false, "kinetic_energy": "O 73%, P 22%", "motion": "stretches P–O antisymmetrically"}, {"frequency_cm-1": 918, "symmetry": "Ag", "relative_intensity": null, "raman_active": true, "kinetic_energy": "H 78%, O 19%", "motion": "bends H₂P₂O₇ groups"}, {"frequency_cm-1": 946, "symmetry": "Au", "relative_intensity": 4, "raman_active": false, "kinetic_energy": "H 59%, O 33%", "motion": "bends H₂P₂O₇ groups"}, {"frequency_cm-1": 957, "symmetry": "Ag", "relative_intensity": null, "raman_active": true, "kinetic_energy": "O 84%", "motion": "stretches P–O"}, {"frequency_cm-1": 966, "symmetry": "Au", "relative_intensity": 11, "raman_active": false, "kinetic_energy": "O 55%, H 33%", "motion": "stretches P–O"}, {"frequency_cm-1": 968, "symmetry": "Ag", "relative_intensity": null, "raman_active": true, "kinetic_energy": "H 85%", "motion": "bends H₂P₂O₇ groups"}, {"frequency_cm-1": 981, "symmetry": "Au", "relative_intensity": 4, "raman_active": false, "kinetic_energy": "O 76%, P 22%", "motion": "stretches P–O"}, {"frequency_cm-1": 991, "symmetry": "Ag", "relative_intensity": null, "raman_active": true, "kinetic_energy": "O 63%, P 28%", "motion": "stretches P–O"}, {"frequency_cm-1": 1062, "symmetry": "Ag", "relative_intensity": null, "raman_active": true, "kinetic_energy": "O 68%, P 30%", "motion": "stretches P–O"}, {"frequency_cm-1": 1070, "symmetry": "Au", "relative_intensity": 24, "raman_active": false, "kinetic_energy": "O 65%, P 33%", "motion": "stretches P–O"}, {"frequency_cm-1": 1089, "symmetry": "Au", "relative_intensity": 7, "raman_active": false, "kinetic_energy": "O 66%, P 33%", "motion": "stretches P–O symmetrically"}, {"frequency_cm-1": 1091, "symmetry": "Ag", "relative_intensity": null, "raman_active": true, "kinetic_energy": "O 61%, P 37%", "motion": "stretches P–O"}, {"frequency_cm-1": 1152, "symmetry": "Au", "relative_intensity": 17, "raman_active": false, "kinetic_energy": "O 55%, P 42%", "motion": "stretches P–O antisymmetrically"}, {"frequency_cm-1": 1157, "symmetry": "Ag", "relative_intensity": null, "raman_active": true, "kinetic_energy": "O 56%, P 42%", "motion": "stretches P–O antisymmetrically"}, {"frequency_cm-1": 1172, "symmetry": "Au", "relative_intensity": 21, "raman_active": false, "kinetic_energy": "O 54%, P 43%", "motion": "stretches P–O antisymmetrically"}, {"frequency_cm-1": 1187, "symmetry": "Ag", "relative_intensity": null, "raman_active": true, "kinetic_energy": "O 54%, P 43%", "motion": "stretches P–O antisymmetrically"}, {"frequency_cm-1": 1280, "symmetry": "Ag", "relative_intensity": null, "raman_active": true, "kinetic_energy": "H 92%", "motion": "bends H₂P₂O₇ groups"}, {"frequency_cm-1": 1285, "symmetry": "Au", "relative_intensity": 4, "raman_active": false, "kinetic_energy": "H 92%", "motion": "bends H₂P₂O₇ groups"}, {"frequency_cm-1": 1361, "symmetry": "Ag", "relative_intensity": null, "raman_active": true, "kinetic_energy": "H 92%", "motion": "bends H₂P₂O₇ groups"}, {"frequency_cm-1": 1361, "symmetry": "Au", "relative_intensity": 6, "raman_active": false, "kinetic_energy": "H 92%", "motion": "bends H₂P₂O₇ groups"}, {"frequency_cm-1": 1667, "symmetry": "Au", "relative_intensity": 2, "raman_active": false, "kinetic_energy": "H 94%", "motion": "bends H₂O groups"}, {"frequency_cm-1": 1669, "symmetry": "Ag", "relative_intensity": null, "raman_active": true, "kinetic_energy": "H 94%", "motion": "bends H₂O groups"}, {"frequency_cm-1": 2512, "symmetry": "Ag", "relative_intensity": null, "raman_active": true, "kinetic_energy": "H 92%", "motion": "stretches O–H"}, {"frequency_cm-1": 2564, "symmetry": "Au", "relative_intensity": 75, "raman_active": false, "kinetic_energy": "H 92%", "motion": "stretches O–H"}, {"frequency_cm-1": 2617, "symmetry": "Au", "relative_intensity": 100, "raman_active": false, "kinetic_energy": "H 92%", "motion": "stretches O–H"}, {"frequency_cm-1": 2629, "symmetry": "Ag", "relative_intensity": null, "raman_active": true, "kinetic_energy": "H 92%", "motion": "stretches O–H"}, {"frequency_cm-1": 3387, "symmetry": "Ag", "relative_intensity": null, "raman_active": true, "kinetic_energy": "H 96%", "motion": "stretches O–H symmetrically"}, {"frequency_cm-1": 3387, "symmetry": "Au", "relative_intensity": 25, "raman_active": false, "kinetic_energy": "H 96%", "motion": "stretches O–H symmetrically"}, {"frequency_cm-1": 3418, "symmetry": "Ag", "relative_intensity": null, "raman_active": true, "kinetic_energy": "H 92%", "motion": "stretches O–H antisymmetrically"}, {"frequency_cm-1": 3420, "symmetry": "Au", "relative_intensity": 46, "raman_active": false, "kinetic_energy": "H 92%", "motion": "stretches O–H antisymmetrically"}]}, "structure": {"cell": {"a": 6.94, "b": 7.408, "c": 7.652, "alpha": 81.05, "beta": 72.29, "gamma": 85.02}, "sites": [["Tl", "2i", 0.3945, 0.7758, 0.1995], ["Zn", "1a", 0, 0, 0], ["H", "2i", 0.1223, 0.1839, 0.6484], ["H", "2i", 0.1108, 0.3203, 0.7909], ["H", "2i", 0.2369, 0.4587, 0.0387], ["H", "2i", 0.4375, 0.2331, 0.4189], ["P", "2i", 0.163, 0.2288, 0.2602], ["P", "2i", 0.2521, 0.6944, 0.7456], ["O", "2i", 0.0497, 0.2122, 0.7735], ["O", "2i", 0.0755, 0.7376, 0.6457], ["O", "2i", 0.1937, 0.1078, 0.1118], ["O", "2i", 0.247, 0.1558, 0.4175], ["O", "2i", 0.2506, 0.4206, 0.1697], ["O", "2i", 0.2276, 0.5007, 0.8441], ["O", "2i", 0.2466, 0.8384, 0.8656], ["O", "2i", 0.4398, 0.7072, 0.5704]], "relaxed_in": "r²SCAN", "starting_structure": "a calculated one from the Materials Project"}, "ground_state": {"method": "r²SCAN", "program": "dft", "energy_above_hull_meV_per_atom": 0, "magnetic_order": "none"}, "notes_on_the_results": {"notes": ["The Born charges, as means over directions and each element's atoms, are 1.70 for Tl, 2.34 for Zn, 0.76 for H, 3.47 for P and −1.60 for O. A line's dipole needn't follow from the mean Born charges, since their principal values run from 0.26 to 2.16 for H and from −3.13 to −0.83 for O.", "A proton lies in a short hydrogen bond, which harmonic vibrations describe poorly."]}, "run_times": {"this_property": ["r²SCAN DFPT Γ-point phonons, permittivity and Born charges with their ground state (31 atoms, 36 k-points, further k-points of its own for the field's response): 73 s on 16 vCPUs (Intel Xeon)."]}}